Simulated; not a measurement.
{"film": "amorphous In–Ga oxide (In:Ga = 2:1)", "defect": "one H in an oxygen vacancy", "method": "Plane-wave PAW DFT in VASP 6.6.1, with the potentials In_d, Ga_d_GW, Zn, O and H, at 450 eV, in a periodic amorphous cell of about 72 metal atoms, made self-consistent at the one k-point (¼, ¼, ¼). Each run begins with a rough one in PBEsol, which in a charged cell gives a BRMIX warning, as it starts from neutral atoms. Every run is a single point at a structure that r²SCAN relaxed in our DFT code, in a cell that a learned potential had quenched. A defect's structure is a minimum from a search about one site. It needn't be the lowest there, nor its charge the stable one. The cell has one defect for about 100 O, and a uniform background cancels any charge. Its O are matched to the perfect film's by the least movement, which also names any vacant site, and a distance from the defect is from the nearest of that site and its H. r²SCAN and LAK are meta-GGAs, and HSE06 is a screened hybrid. A shift is a core electron's binding energy, as XPS sees it, less its element's mean in the perfect cell. An initial-state shift has no hole, and is that of the depth of r²SCAN's 1s level, for the metals too. A shift with the hole comes from the cost in total energy of taking an electron from one atom's O 1s, In 3d, Ga 2p or Zn 2p shell and out of the cell, while the valence electrons relax, without spin, and the atoms and the other core electrons are held. That cost less the 1s level's depth is set against its mean over eight O, or two atoms of that metal, drawn at random from the perfect cell, and the difference is added to the initial-state shift. A defect's cell is aligned with the perfect one on the levels of the half of the atoms that lie furthest from the defect. The atoms described are any hydroxyl's O, the nearest metal to any H on metal and, where electrons are trapped, the nearby metal or pair of metals whose spheres gain most s electrons in r²SCAN. Beside an H, those must also match the metals that hold the electrons in our DFT code. If that leaves no O or no metal, the most changed one is added, which is that within 4 Å whose 1s level the defect moves most, up or down. In, Ga and Zn count as bonded to O within 2.65, 2.35 and 2.5 Å, and to H within 2.45, 2.2 and 2.25, and H to O within 1.3.", "film's_making": "The film is modelled by 8 cubic, periodic and stoichiometric cells of 180 atoms, with no surface and no hydrogen of their own. A learned potential cooled each from a melt, at 10 K/ps from 1,900 to 700 K, at no pressure. r²SCAN relaxed the cells to zero pressure, though a cube keeps a shear stress of about 1 GPa, and aged them: it put a vacancy (neutral, and +2) or a proton at each O, or a hydride beside each metal atom, relaxed, undid that and relaxed again, and kept any form that was over 0.04 eV lower with no O–O or metal–metal bond. A wider search can still find lower ones. A sputtered or ALD film isn't made so, and its structure may differ.", "known_errors": "An initial-state shift can have the wrong sign beside a defect: in our first 450 or so defects, r²SCAN's hole added 0.4 to 1.0 eV at a hydroxyl, and took 0.3 to 1.0 eV from a metal with trapped electrons, 0.2 ± 0.1 from a hydride's metal and 0.1 ± 0.2 from an O beside a vacancy. Beside a charged defect that was alone, with no free carriers, the shifts would be roughly 0.2 eV higher for each positive charge and lower for each negative one, which can be 100% of them, and that isn't added. The few drawn atoms leave the zero of the shifts with a hole unsure by about 0.04 eV, or 8% of a shift of 0.5 eV. In five defects' cells, a cutoff of 600 eV or four k-points moved r²SCAN's shifts by at most 0.01 eV, or 2% of their mean size. Between gases, such shifts were within about 5% of those of PySCF with all electrons, though each metal had only two or three gases. No larger cell was tried, and no second code has repeated a film.", "lab_check": "Against hydroxyls' measured O 1s shifts in eight crystalline hydroxides and oxyhydroxides, r²SCAN's were 14% (0.16 eV) off on average, mostly too small, which passes our bar of 25%. LAK's and HSE06's were 12% off. In amorphous InGaZnO₄, ZnGa₂O₄ and ZnAl₂O₄, seven separations of O 1s from a metal's line, less the same in that metal's own oxide, were 92% (0.23 eV) off in r²SCAN, which misses that bar, though the sources themselves scatter by 0.1 to 0.3 eV. The shifts of metal–metal bonds in GaSe and InSe had the right sign and were 33% too small, but are too few for a test. No shift at a vacancy or a hydride was checked.", "series": "XPS shifts: single H atoms in oxygen vacancies in amorphous In–Ga oxide (In:Ga = 2:1)", "cell": {"name": "cell 7, site 164", "atoms_with_no_defect": "In48 Ga24 O108", "side_Å": 13.21, "film's_density_g/cm³": 6.44}, "charge": "+1", "hydrogen_is": "H on metal", "metals_about_the_vacant_site_in_the_perfect_film": "InGa2", "atoms_within_4_Å_of_the_defect_or_described_below,_by_their_numbers_in_this_cell,_xyz_in_Å": "the vacant site: -0.12 -0.35 -0.03; H 179: 0.00 0.00 0.00; Ga 62: 0.68 1.12 -0.88; In 28: -0.99 0.80 2.08; Ga 58: 1.02 -2.44 0.60; O 114: -1.00 2.43 0.61; O 101: 2.38 -1.21 0.64; O 117: 2.00 0.09 -1.88; O 92: 0.57 -2.74 -1.24; O 83: -0.03 -2.25 2.09; In 1: -1.60 -2.23 -1.71; O 153: 0.91 1.48 2.36; O 128: -2.81 0.13 1.09; O 75: -0.26 1.96 -2.23; O 148: -0.65 -0.94 -3.03; O 98: 1.89 2.47 -0.33; O 132: -2.04 -3.19 0.20; Ga 64: 3.33 -0.73 -0.84; In 26: 1.31 -1.82 -3.13; In 13: 1.06 3.39 1.51; In 23: -1.76 3.17 -1.35; In 29: -3.54 -1.85 1.02; O 134: -3.16 1.61 -1.58; O 85: -3.53 -1.29 -1.73", "atoms": [{"line": "O 1s of atom 92", "is": "the most changed O within 4 Å", "neighbours_(and_how_many_O_each_metal_has)": "Ga at 1.92 Å (4 O), In at 2.23 Å (6 O), In at 2.27 Å (5 O), In at 2.40 Å (6 O)", "from_the_defect_Å": 2.77, "in_the_perfect_film": "Ga at 2.00 Å (5 O), In at 2.14 Å (6 O), In at 2.23 Å (6 O), In at 2.29 Å (5 O)", "moved_from_there_Å": 0.18, "initial-state_shift_in_r²SCAN_eV": 0.83, "of_which_the_change_from_the_perfect_film_eV": 0.24, "shift_with_the_hole_eV": {"r²SCAN": 0.67, "LAK": 0.69, "HSE06": 0.69}}, {"line": "Ga 2p of atom 62", "is": "the nearest metal to an H on metal", "neighbours": "O at 1.85, 1.89 and 1.94 Å; H at 1.58 Å; nearest metal In at 3.22 Å", "from_the_defect_Å": 1.58, "in_the_perfect_film": "O at 1.86, 1.86, 1.92, 1.97 and 2.35 Å; nearest metal In at 3.15 Å", "moved_from_there_Å": 0.05, "initial-state_shift_in_r²SCAN_eV": 0.29, "of_which_the_change_from_the_perfect_film_eV": 0.11, "shift_with_the_hole_eV": {"r²SCAN": 0.13, "LAK": 0.15, "HSE06": 0.12}}], "other_atoms_within_4_Å": {"columns": "the atom (and its neighbours), its distance from the defect in Å, its initial-state shift in r²SCAN, and the change in that from the perfect film, in eV", "rows": ["In 28 (5 O and 1 H, was 7 O) 2.44 0.08 0.04", "Ga 58 (4 O, was 5 O) 2.46 0.12 0.14", "O 114 (In4, was In4Ga) 2.70 -0.55 -0.12", "O 101 (InGa2) 2.73 0.69 0.14", "O 117 (InGa3) 2.74 0.82 0.09", "O 83 (In2Ga, was In3Ga) 2.85 0.18 0.23", "In 1 (5 O) 2.92 0.49 0.05", "O 153 (In3) 2.93 -0.45 0.13", "O 128 (In3Ga) 2.95 0.54 -0.06", "O 75 (In2Ga) 2.98 -0.04 -0.05", "O 148 (In3) 3.10 0.21 0.01", "O 98 (In3Ga) 3.13 0.46 0.07", "O 132 (In4) 3.44 0.22 -0.15", "Ga 64 (4 O) 3.52 0.52 0.14", "In 26 (6 O) 3.72 0.74 0.16", "In 13 (6 O) 3.86 0.29 0.04", "In 23 (6 O) 3.87 -0.26 -0.15", "In 29 (5 O) 3.88 0.06 -0.11", "O 134 (In2Ga) 3.89 -0.24 -0.03", "O 85 (In3) 3.93 0.22 0.04"]}, "initial-state_shifts_in_r²SCAN_of_the_cell's_107_O": {"mean_change_from_the_perfect_film_of_the_13_within_4_Å_eV": 0.04, "greatest_eV": {"here": 1.04, "at_the_same_sites_in_the_perfect_film": 0.89}, "number_over_+0.8_eV": {"here": 3, "at_the_same_sites_in_the_perfect_film": 3}}, "rough_addition_to_the_shifts_beside_the_defect_if_it_were_alone,_with_no_background_or_free_carriers,_as_a_point_charge_in_the_film's_calculated_static_permittivity_eV": 0.17, "mean_seconds_for_one_hole_on_16_vCPUs,_with_the_last_two_starting_from_r²SCAN's_orbitals": {"the start in PBEsol": 318, "r²SCAN": 486, "LAK": 756, "HSE06": 2685}, "run_times": ["r²SCAN ground state, with core levels and field gradients, in VASP, 2 runs (180 atoms): 578 to 745 s each on 16 vCPUs (AMD EPYC, Intel Xeon).", "single points with a core hole in r²SCAN, then LAK, then HSE06, in VASP, 2 runs (180 atoms): 3,957 to 4,539 s each on 16 vCPUs (AMD EPYC, Intel Xeon).", "LAK ground state, with core levels and field gradients, in VASP (180 atoms): 873 s on 16 vCPUs (AMD EPYC).", "HSE06 ground state, with core levels and field gradients, in VASP (180 atoms): 3,689 s on 16 vCPUs (AMD EPYC)."]}